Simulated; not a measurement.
{"formula": "CrRh2", "space_group": "I4/mmm", "property": "Bader charges", "method": {"name": "r²SCAN, with Bader's analysis of the density", "program": "our DFT code", "known_error": "In our tests on over 100 crystals, our DFT code's and VASP's mean charges of an element differed by 0.01 e in the median, and by about 0.3 e at most, in perchlorates, where our DFT code's match a calculation with all the electrons."}, "notes": ["A Bader charge is not an oxidation state: in a salt it's usually smaller, and in an alloy it also counts how the atoms share the space.", "Our own script averages the atoms' charges, and gives any maximum of the density on a bond between two like atoms of a non-metal or metalloid to those atoms.", "Electrons between the atoms, as in an electride, count as an atom's unless the density has a maximum there.", "The remaining notes are on the crystal's structure and ground state.", "r²SCAN puts the magnetic metals Cr, Fe and Co too low in energy beside many of their compounds, so one that has been made can seem unstable, most of all where that element is among its competing phases.", "r²SCAN can give a metal moments that are too large, or that the real one lacks, and can choose the wrong order.", "r²SCAN's large moments on Cr made several metals' volumes over 5% too large in our tests."], "structure": {"cell": {"a": 2.678, "c": 11.309}, "sites": [["Cr", "2a", 0, 0, 0], ["Rh", "4e", 0, 0, 0.3369]], "relaxed_in": "r²SCAN", "starting_structure": "a calculated one from the Alexandria database"}, "values": {"mean_charges_e": {"Cr": 0.86, "Rh": -0.43}, "mean_basin_volumes_Å3": {"Cr": 10.0, "Rh": 15.3}}, "ground_state": {"method": "r²SCAN", "program": "our DFT code", "energy_above_hull_meV_per_atom": 38, "magnetic_order": "antiferromagnetic"}, "run_times": {"this_property": ["Our DFT code, r²SCAN single point with Bader charges (6 atoms, 972 k-points, spin-polarised): 60 s on 4 vCPUs (Intel Xeon)."]}}